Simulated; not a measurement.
{"formula": "Pt2PdAl", "space_group": "P4/mbm", "property": "optical response and colour of a metal", "method": {"name": "r²SCAN", "program": "dft", "known_error": "In our tests on 21 metals, its reflectance near 633 nm missed the measured one by 4 percentage points in the median, but by 19 to 28 in copper, TiN and AuAl₂, and in an earlier test by 38 in VN."}, "notes": ["The spectrum is that of independent particles, without local fields or spin–orbit coupling. The free electrons' damping isn't calculated, but taken as 0.1 eV. The transitions between bands are smeared by 0.1 eV, and their lifetimes, which would smooth peaks and dips, are left out.", "A reflectance is a flat surface's at normal incidence, and the colour is that of its mirror reflection in daylight. They and ε are means over polarisations. The film is free-standing and has that mean ε, and the sunlight is AM1.5G. The sphere is far smaller than the wavelength, and a value for a range is a mean over photon energy.", "The lowest plasmon is taken as the first energy at which ε₁ rises through zero with an ε₂ under 2, or under 5 if that zero is sharp. The strongest peak of energy loss can lie far higher. Over 8 eV ε₁ often grazes zero, so the plasmon can be many eV wide, and another zero could have counted. Its energy hasn't been tested against measurement."], "values": {"unscreened_plasma_energy_of_free_electrons_eV": 4.25, "least_unscreened_plasma_energy_over_polarisations_eV": 4.06, "polarisation_of_plasmon_and_onset": "along c", "lowest_plasmon_eV": 19.23, "interband_onset_eV": null, "reflectance_percent": {"450 nm": 55, "550 nm": 58, "633 nm": 57, "650 nm": 58}, "permittivity_at_633_nm": {"ε1": 0.27, "ε2": 24}, "interband_ε2": {"0.5 eV": 45, "0.75 eV": 41, "1 eV": 32, "1.25 eV": 36, "1.5 eV": 28, "2 eV": 24, "3 eV": 14, "5 eV": 6.0}, "colour_CIELAB": {"L*": 80, "a*": -1, "b*": 2, "C*": 2}, "sunlight_absorbed_by_an_opaque_piece_percent": 40, "daylight_through_a_10_nm_film_percent": 19, "width_of_hyperbolic_range_eV": 0.0, "absorption_of_a_small_sphere_in_water_um2_per_um3": {"400 to 700 nm": 14, "700 to 1350 nm": 4.6}, "mean_interband_ε2_from_800_to_2500_nm": 36}, "structure": {"cell": {"a": 5.37, "c": 4.104}, "sites": [["Pt", "4g", 0.1906, 0.6906, 0], ["Pd", "2b", 0, 0, 0.5], ["Al", "2c", 0, 0.5, 0.5]], "relaxed_in": "r²SCAN", "starting_structure": "a calculated one from the Alexandria database"}, "ground_state": {"method": "r²SCAN", "program": "dft", "energy_above_hull_meV_per_atom": 20, "magnetic_order": "none"}, "notes_on_the_results": {"notes": ["The free electrons' plasma energy is 4.25 eV (4.1 across c and 4.6 along c). The plasmon is given for light polarised along c, where the crystal conducts best. That polarisation's ε₁ first rises through zero at 0.91 eV, but with an ε₂ of 20 that is too damped to count as a plasmon. The lowest zero that is sharp, or has little loss, is the plasmon at 19.23 eV.", "For light polarised along c, the ε₂ of the transitions between bands is already over 1 at 0.3 eV, the lowest energy that is looked at, so no onset is given. A clear window, in which it stays under 1 just above the plasmon, is looked for only where the plasmon lies under 5 eV.", "At 633 nm, by axis, ε is −3.6 + 22i across c and 8.0 + 27i along c. Depending on the polarisation, it reflects 59% across c and 55% along c, a contrast of 3 points by the unrounded values.", "The absorption of a small sphere of it in water has no strong, clear peak between 0.5 and 5 eV, but rises to 69 μm² per μm³ by 5 eV. The sphere's plasmon needs ε₁ near −3.5 and a small ε₂.", "From 1.22 eV to 2.19 eV, ε₁ is negative for one polarisation and positive for another, and that is the widest of several such stretches. But to count as hyperbolic it has to be larger in size than ε₂ in both, and no such range is 0.05 eV wide. Within that stretch it comes nearest at 1.55 eV, where ε is −5.1 + 29i across c and 4.1 + 22i along c.", "The remaining notes are on the crystal's structure and ground state.", "Another structure of this formula, one from Alexandria in space group Fmmm, lies 16 meV per atom below the crystal."]}, "run_times": {"this_property": ["r²SCAN single point with independent-particle optics (8 atoms, 504 k-points, 252-point k-mesh for the optics, 126 bands, k·p interpolation between the k-points): 81 s on 4 vCPUs (AMD EPYC)."]}}